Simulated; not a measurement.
{"material": "amorphous SiO₂/largely crystalline HfO₂ with an oxide layer of 75% V and 25% Dy", "family": "dipole layers between amorphous silica and largely crystalline hafnia", "design": {"dopant": "V", "codopant": "Dy", "share": 25}, "added_cations_1e14_per_cm2": {"Dy": 1.81, "V": 5.44}, "method": "Learned potentials made this structure. NEP89 quenched the two films, and PET-MAD relaxed them, and then, with every mass set to 25 u, melted the middle of the stack at 5000 K, held it at 3200 K for 4.5 ps, cooled it to 1400 K in 9 ps and then to 100 K, and relaxed it. r²SCAN in our DFT code at 500 eV (PAW, Γ point, dipole correction) then relaxed it for up to 12 steps, towards 0.12 eV/Å. Atoms tagged 0 stayed where the potentials put them, and those tagged 2 moved as one body. The undoped stacks' and crystalline oxides' values were calculated beforehand in our DFT code, with the same PAW files. A threshold shift is the vacuum step of a blank, which is the same stack with a layer of HfO₂, less this stack's. The learned potential is poor for open 4f shells, so it melted Y in place of Dy, and only the DFT relaxation tells the two apart. There Dy is trivalent, with its 4f electrons held in the core, so their levels are left out of the gap.", "check_against_measurements": "This method missed its check: for six elements, differences between mean shifts were 0.32 V off, where 0.25 was allowed and predicting no change gives 0.44. That supports a large change's direction, and not its size. The other quantities are unchecked. Measured with Dy alone, in other stacks: about −0.25 V from a 1 nm cap, of which an unknown share reached the interface (Van Elshocht et al., Journal of Vacuum Science and Technology B 27, 209, 2009). No measured shift was compared for V.", "limits": "There is no silicon channel, gate metal or fixed charge, and the layer was put at the interface by hand. The potentials have no explicit long-range electrostatics. PET-MAD's energies favour large dipoles more than r²SCAN's do, so it probably exaggerates differences between layers. The slab's free faces can set its gap. The melt's height is fixed by an assumed volume for each oxide, which the added thickness mostly repeats.", "note": "This is one small glass. Its step scatters from glass to glass by 0.6 to 1.2 V, depending on the layer, so only the mean of many is a prediction. A state's shares are as our DFT code divides it among the atoms, and another division would give other shares.", "caution": "Some of these results are doubtful; see the notes after them.", "zero_of_the_shifts": "The blank only adds HfO₂ to HfO₂, which should shift nothing, yet its vacuum step lies 0.26 ± 0.05 V from that of the stack with no layer, for an unknown cause. So the zero of these shifts is unsure by about that much, and those from the blank were mostly more negative than the measured ones. This layer's mean shift is negative from the blank and positive from the stack with no layer, so the calculation doesn't show which way it moves a threshold.", "threshold_shift_of_all_cells_V": {"mean": -0.246, "standard_error": 0.07, "cells": 124, "mean_from_the_stack_with_no_layer": 0.017}, "r2SCAN": {"vacuum_step_hafnia_less_silica_eV": -2.531, "slab_gap_eV": 1.885, "highest_filled_state_shares": {"O": 0.95, "Si": 0.04, "Hf": 0.0, "V": 0.0, "Dy": 0.01}, "lowest_empty_state_shares": {"O": 0.26, "Si": 0.01, "Hf": 0.02, "V": 0.71, "Dy": 0.0}, "threshold_shift_V": 0.754, "largest_force_left_eV_per_angstrom": 0.112, "dopants": {"Dy": {"effective_coordination_number": 3.87, "oxygen_bond_angstrom": 2.152, "share_of_its_oxygens_on_Si": 0.78, "share_of_its_oxygens_on_Hf": 0.22}, "V": {"effective_coordination_number": 3.81, "oxygen_bond_angstrom": 1.719, "share_of_its_oxygens_on_Si": 0.25, "share_of_its_oxygens_on_Hf": 0.58}}, "Si_O_Si_bridges": 39, "oxygens_on_one_Si": 18, "O_O_bonds": 0}, "structure_from_the_learned_potentials": {"cell_angstrom": [10.5, 10.5, 30.0], "elements": "O O Si O Si Si Si O O O O Si O O O O O O O Si O Si O Si O Si Si O O Si O Si O O O O O Si O O Si O Si Si O O Si O O O O Si Si O O O Si O Si O O O O O O O O Si O Si Si O O O O O Hf O O Hf Hf Hf O O Hf O O O O O Hf O O Hf Hf Hf Hf O O O O O Hf O Hf O O O Hf O O O O O O O Hf Hf Hf Hf Hf O Hf Hf O O O O O O Hf O O Hf O O O Hf O O Hf O O O V O O O O Dy V O O O O O Dy O V O V O O O O V O V O O", "tags": "10101110010010010110101010010010010000111011101000000100111001110110001011212111111121122221121212111121122121122222111111212111111121111221111111111111111111111111111111", "positions_angstrom": [[3.538, 1.129, 9.806], [4.858, 1.587, 7.528], [4.855, 6.694, 9.414], [4.294, 5.002, 6.607], [1.337, 1.655, 12.592], [3.938, 0.644, 11.289], [9.846, 6.512, 16.19], [9.667, 4.363, 6.011], [8.791, 8.791, 8.154], [2.84, 1.125, 12.361], [9.619, 6.216, 7.674], [8.195, 3.984, 6.632], [3.903, 5.724, 10.196], [8.882, 0.385, 5.06], [7.023, 5.058, 6.276], [8.947, 2.731, 10.595], [2.601, 3.229, 5.795], [3.953, 3.353, 11.136], [6.552, 3.663, 10.272], [2.325, 1.642, 5.896], [9.468, 8.541, 13.128], [7.65, 1.052, 5.905], [5.406, 1.346, 11.688], [9.894, 7.629, 8.411], [6.15, 8.797, 12.828], [5.708, 5.776, 6.863], [1.197, 8.036, 6.135], [6.895, 2.302, 14.548], [0.794, 8.129, 7.732], [0.125, 5.529, 6.58], [5.619, 7.66, 10.474], [8.999, 10.402, 8.16], [2.305, 1.253, 7.499], [0.28, 7.291, 17.229], [0.942, 1.291, 5.153], [7.701, 0.554, 7.457], [5.988, 5.991, 8.451], [3.509, 1.893, 8.406], [1.663, 8.061, 13.432], [0.081, 6.221, 12.24], [2.97, 7.133, 13.789], [0.524, 9.231, 5.282], [5.028, 8.322, 11.827], [0.125, 7.515, 13.294], [1.366, 3.276, 12.834], [8.339, 3.732, 8.228], [10.117, 5.906, 10.659], [3.242, 3.494, 8.415], [4.696, 9.592, 6.972], [5.389, 7.23, 6.202], [7.774, 2.646, 5.853], [4.857, 0.524, 6.27], [4.173, 8.086, 6.879], [8.63, 5.278, 10.465], [3.883, 7.493, 8.373], [3.593, 0.827, 5.287], [8.133, 3.869, 9.835], [2.326, 10.139, 19.217], [5.656, 3.4, 14.636], [1.544, 5.079, 7.24], [6.196, 0.616, 5.372], [0.42, 1.256, 11.345], [2.39, 5.593, 13.75], [10.072, 7.389, 9.992], [0.556, 6.672, 5.514], [9.151, 0.322, 9.69], [0.776, 4.953, 10.156], [10.387, 0.167, 5.64], [2.803, 8.039, 6.019], [2.924, 4.26, 7.01], [9.318, 1.219, 11.027], [10.269, 0.291, 7.25], [5.092, 2.856, 21.776], [8.54, 1.111, 22.159], [6.128, 4.563, 23.117], [10.187, 1.677, 16.386], [1.854, 6.31, 24.093], [10.194, 4.911, 16.213], [6.137, 8.881, 15.829], [1.254, 6.769, 18.839], [4.712, 6.137, 19.328], [3.104, 2.325, 16.659], [1.654, 3.517, 15.86], [8.498, 8.113, 22.141], [9.539, 1.061, 23.871], [1.748, 2.561, 18.293], [0.71, 1.14, 20.83], [6.127, 1.063, 23.124], [8.325, 2.811, 24.218], [3.183, 8.061, 24.055], [7.016, 6.315, 22.498], [10.014, 6.839, 19.978], [10.08, 9.633, 20.023], [1.854, 9.807, 24.097], [4.14, 7.994, 22.205], [7.017, 2.812, 22.499], [10.435, 3.432, 17.584], [8.323, 6.305, 24.214], [7.525, 9.91, 20.55], [4.428, 8.093, 20.028], [9.883, 2.842, 19.555], [1.602, 8.1, 20.482], [9.54, 4.561, 23.858], [2.355, 0.54, 16.218], [5.318, 2.878, 19.597], [3.179, 1.059, 24.044], [0.102, 2.803, 23.155], [7.185, 2.432, 20.413], [7.017, 9.813, 22.502], [8.454, 4.526, 22.074], [5.128, 6.243, 21.519], [8.322, 9.807, 24.224], [0.101, 6.308, 23.158], [0.101, 9.807, 23.167], [6.126, 8.063, 23.125], [0.814, 4.556, 24.931], [4.081, 4.6, 22.272], [4.169, 1.081, 22.275], [4.445, 9.937, 19.262], [1.501, 3.002, 20.324], [7.153, 5.234, 17.15], [0.595, 4.448, 21.231], [9.539, 8.061, 23.867], [8.509, 8.175, 20.008], [3.181, 4.563, 24.043], [2.808, 6.331, 22.289], [8.141, 3.214, 16.638], [2.55, 9.891, 22.097], [4.266, 2.745, 15.054], [0.811, 4.856, 18.801], [0.759, 4.44, 14.417], [5.042, 9.83, 21.671], [0.813, 1.061, 24.94], [9.111, 1.036, 20.217], [8.01, 0.338, 15.723], [3.99, 7.239, 12.542], [8.062, 8.716, 18.047], [1.852, 2.808, 24.092], [0.812, 8.055, 24.939], [4.091, 1.228, 20.185], [9.401, 4.944, 20.243], [3.778, 4.323, 20.16], [3.098, 6.359, 18.325], [2.644, 2.787, 22.166], [8.466, 2.233, 15.343], [9.491, 3.153, 14.333], [8.527, 0.774, 18.274], [4.086, 9.565, 11.348], [8.266, 6.676, 16.26], [7.816, 9.758, 13.632], [7.566, 10.215, 17.404], [6.097, 4.607, 15.595], [6.056, 0.014, 18.176], [7.508, 6.44, 20.468], [3.741, 7.461, 15.177], [0.751, 0.898, 13.908], [2.458, 4.963, 11.426], [8.445, 0.732, 12.264], [0.737, 0.458, 15.598], [0.083, 9.517, 15.752], [4.894, 8.017, 16.428], [5.99, 4.624, 18.76], [10.452, 6.581, 14.65], [5.663, 3.923, 13.065], [5.697, 6.807, 17.525], [1.358, 9.784, 20.522], [4.04, 9.039, 17.444], [5.49, 3.092, 11.543], [4.65, 2.33, 17.847], [8.736, 4.802, 18.357]]}, "structure_after_r2SCAN": {"cell_angstrom": [10.5, 10.5, 30.0], "elements": "O O Si O Si Si Si O O O O Si O O O O O O O Si O Si O Si O Si Si O O Si O Si O O O O O Si O O Si O Si Si O O Si O O O O Si Si O O O Si O Si O O O O O O O O Si O Si Si O O O O O Hf O O Hf Hf Hf O O Hf O O O O O Hf O O Hf Hf Hf Hf O O O O O Hf O Hf O O O Hf O O O O O O O Hf Hf Hf Hf Hf O Hf Hf O O O O O O Hf O O Hf O O O Hf O O Hf O O O V O O O O Dy V O O O O O Dy O V O V O O O O V O V O O", "tags": "10101110010010010110101010010010010000111011101000000100111001110110001011212111111121122221121212111121122121122222111111212111111121111221111111111111111111111111111111", "positions_angstrom": [[3.55, 1.195, 9.84], [4.858, 1.587, 7.528], [4.85, 6.678, 9.406], [4.294, 5.002, 6.607], [1.422, 1.566, 12.622], [4.002, 0.603, 11.266], [10.114, 6.378, 16.255], [9.667, 4.363, 6.011], [8.791, 8.791, 8.154], [2.928, 1.063, 12.373], [9.619, 6.216, 7.674], [8.195, 3.984, 6.632], [3.885, 5.714, 10.189], [8.882, 0.385, 5.06], [7.023, 5.058, 6.276], [8.993, 2.701, 10.611], [2.601, 3.229, 5.795], [4.12, 3.44, 11.462], [6.594, 3.619, 10.279], [2.325, 1.642, 5.896], [9.565, 8.48, 13.37], [7.65, 1.052, 5.905], [5.486, 1.266, 11.629], [9.894, 7.629, 8.411], [6.242, 8.838, 12.771], [5.708, 5.776, 6.863], [1.197, 8.036, 6.135], [7.195, 1.967, 14.799], [0.794, 8.129, 7.732], [0.125, 5.529, 6.58], [5.653, 7.604, 10.474], [8.999, 10.402, 8.16], [2.305, 1.253, 7.499], [0.594, 7.155, 17.256], [0.942, 1.291, 5.153], [7.701, 0.554, 7.457], [5.988, 5.991, 8.451], [3.509, 1.893, 8.406], [1.777, 7.973, 13.53], [0.164, 6.254, 12.22], [3.1, 7.05, 13.835], [0.524, 9.231, 5.282], [5.102, 8.315, 11.812], [0.232, 7.442, 13.373], [1.443, 3.186, 12.877], [8.339, 3.732, 8.228], [10.136, 5.909, 10.664], [3.242, 3.494, 8.415], [4.696, 9.592, 6.972], [5.389, 7.23, 6.202], [7.774, 2.646, 5.853], [4.857, 0.524, 6.27], [4.173, 8.086, 6.879], [8.658, 5.245, 10.506], [3.883, 7.493, 8.373], [3.593, 0.827, 5.287], [8.178, 3.842, 9.84], [2.717, 10.132, 19.324], [6.055, 3.173, 14.742], [1.544, 5.079, 7.24], [6.196, 0.616, 5.372], [0.473, 1.199, 11.391], [2.533, 5.504, 13.731], [10.069, 7.382, 9.991], [0.556, 6.672, 5.514], [9.194, 0.311, 9.692], [0.773, 4.935, 10.149], [10.387, 0.167, 5.64], [2.803, 8.039, 6.019], [2.924, 4.26, 7.01], [9.374, 1.185, 11.035], [10.269, 0.291, 7.25], [5.5, 2.77, 21.899], [8.951, 1.022, 22.291], [6.54, 4.473, 23.245], [10.533, 1.566, 16.499], [2.266, 6.22, 24.222], [10.483, 4.781, 16.317], [6.277, 8.625, 15.704], [1.58, 6.694, 18.877], [5.057, 6.05, 19.426], [3.452, 2.274, 16.738], [1.987, 3.432, 15.91], [8.911, 8.028, 22.274], [9.951, 0.971, 23.999], [2.111, 2.503, 18.389], [1.126, 1.076, 20.943], [6.539, 0.973, 23.252], [8.737, 2.721, 24.346], [3.595, 7.971, 24.183], [7.428, 6.226, 22.626], [10.417, 6.763, 20.08], [10.477, 9.554, 20.182], [2.266, 9.717, 24.225], [4.563, 7.906, 22.34], [7.429, 2.722, 22.627], [10.775, 3.335, 17.71], [8.735, 6.215, 24.342], [7.905, 9.822, 20.68], [4.88, 8.031, 20.119], [10.272, 2.776, 19.686], [2.027, 8.033, 20.505], [9.952, 4.472, 23.986], [2.711, 0.501, 16.272], [5.705, 2.777, 19.716], [3.591, 0.969, 24.172], [0.514, 2.713, 23.283], [7.6, 2.36, 20.548], [7.429, 9.723, 22.63], [8.866, 4.435, 22.209], [5.53, 6.152, 21.629], [8.734, 9.717, 24.352], [0.513, 6.219, 23.286], [0.513, 9.717, 23.295], [6.538, 7.973, 23.253], [1.226, 4.466, 25.059], [4.484, 4.51, 22.398], [4.588, 0.987, 22.401], [4.809, 9.823, 19.257], [1.912, 2.962, 20.429], [7.476, 5.087, 17.254], [0.98, 4.377, 21.343], [9.951, 7.971, 23.995], [8.922, 8.095, 20.15], [3.593, 4.473, 24.171], [3.206, 6.24, 22.42], [8.46, 3.053, 16.828], [2.933, 9.789, 22.208], [4.61, 2.62, 15.133], [1.158, 4.78, 18.895], [1.006, 4.32, 14.504], [5.438, 9.718, 21.906], [1.225, 0.971, 25.068], [9.54, 0.968, 20.361], [8.393, 0.083, 15.901], [4.116, 7.246, 12.608], [8.479, 8.565, 18.182], [2.264, 2.718, 24.22], [1.224, 7.966, 25.067], [4.589, 1.075, 20.306], [9.771, 4.866, 20.353], [4.138, 4.207, 20.284], [3.438, 6.256, 18.447], [3.046, 2.704, 22.289], [8.81, 2.057, 15.548], [9.697, 3.024, 14.494], [8.956, 0.678, 18.432], [4.125, 9.52, 11.294], [8.54, 6.546, 16.367], [7.879, 9.739, 13.689], [8.016, 10.089, 17.574], [6.493, 4.396, 15.686], [6.44, -0.127, 18.196], [7.934, 6.35, 20.613], [3.851, 7.277, 15.266], [0.926, 0.796, 13.976], [2.458, 4.91, 11.403], [8.533, 0.673, 12.287], [1.092, 0.366, 15.666], [0.526, 9.408, 15.89], [5.095, 7.821, 16.447], [6.357, 4.543, 18.918], [10.621, 6.411, 14.682], [6.169, 3.625, 13.162], [5.962, 6.649, 17.564], [1.769, 9.711, 20.631], [4.335, 8.92, 17.492], [5.665, 3.006, 11.621], [4.988, 2.25, 17.973], [9.08, 4.714, 18.475]]}, "notes_on_the_results": {"known_limit": "Where our DFT code holds a lanthanide's 4f shell in the core, it uses pslibrary's PAW files with an added f projector. That projector was set by agreement with VASP, so a repeat in VASP isn't wholly independent. "}, "run_times": ["melt and quench of 2 cells with the learned potential PET-MAD, 64 runs (170 atoms): 2,067 to 5,485 s each on 4 vCPUs (AMD EPYC, Intel Xeon).", "r²SCAN relaxation in our DFT code, 127 runs (170 atoms): 118 to 1,572 s each on 16 vCPUs (AMD EPYC, Intel Xeon).", "HSE06 single point in our DFT code, 4 runs (170 atoms): 917 to 1,765 s each on 16 vCPUs (AMD EPYC, Intel Xeon)."]}